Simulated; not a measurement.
{"fragment": "Al(C2H5)3", "formula": "AlC6H15", "covered_by": "dmap*, 4 in the cell, or 2.4 a nm²", "abbreviations": {"dmap": "1-dimethylamino-2-propoxide, C5H12NO"}, "face": "NiAl(110)", "about": "Part of a network of reactions for the thermal atomic layer deposition of NiAl on itself. The slab was cut from the crystal at rev-vdW-DF2's lattice (a = 2.881 Å), and is 6.2 Å thick, with its lowest 50% of atoms held and Al and Ni outermost. In rev-vdW-DF2 it had the lowest surface energy of 8 endings of 5 low-index faces that aren't polar, each in its smallest cell, at chemical potentials midway between those of the film's equilibria with its two neighbouring solids. In rev-vdW-DF2's tests of this slab with Cl, CO and an adatom, a finer k-mesh than the energies' moved an energy of adsorption by up to 0.02 eV (1.2%), a wider cell (where the site was the same) by 0.01 eV (1.1%), and more held layers by 0.04 eV (2.9%), where the percentages are of those energies' mean size.", "method": "Plane-wave PAW DFT in our DFT code. rev-vdW-DF2 made the structures and vibrations, from starts that learned potentials proposed, and r²SCAN+rVV10, optB88-vdW and RPBE are single points on those structures. optB88-vdW is close kin to rev-vdW-DF2, so their agreement shows little. RPBE has no dispersion, so it binds large fragments too weakly, to the slab and to each other. A star marks what is adsorbed. Energies are electronic, with no zero-point energy unless they say so. PET-MAD ran with D3 dispersion. The slab is Al56Ni56, with its lowest 56 atoms held, in a cell of 1.64 nm² by 27.5 Å, with a dipole correction. Its k-mesh is 2×2 shifted for structures and 3×3 for energies, which are extrapolated from a Gaussian smearing of 0.2 eV. Each energy had a search for lower electronic states. rev-vdW-DF2's also tested for a magnet, and the other methods have spin only where it found one. In a bond or a structure the slab's atoms are marked (s) and the layer's (l), and z is from the slab's highest atom under the layer alone. Atoms count as bonded within 1.22 times the sum of their covalent radii plus 0.1 Å, and hollows of different stacking aren't told apart. Wavenumbers are with the slab held still, so by the reduced mass the stretch of a bond to one of its atoms is too low, by up to about half where that atom is much the lighter. The layer is held still too, so the stretch of a heavy atom's bond to one of its light atoms can be several times too low. The layer's copies are spectators, and whatever the equation names is added to them. Every structure has that same count, which stay whole on the slab but are arranged anew, and its energy is taken against the layer alone, as its own search arranged it, which needn't be the lowest way. What is added can squeeze the spectators into the rest of a small cell, which can cost more than on a wide face at this coverage. Only a metal atom that is added, bare or in a complex, may bond to spectators, and not if one of its ligands is their like. Any other bond to one counts as another species, and so as another step. Whether such a layer would form, or last at a process's temperature, isn't tested here.", "the_layer_alone_in_rev-vdW-DF2": {"copies_by_their_bonds": {"N to 1 Al; O to 1 Al and 1 Ni": 2, "N to 1 Al; O to 1 Al": 1, "O to 2 Al": 1}}, "known_errors": ["Against 9 binding energies of H, O and small molecules on Ru, Rh and Ir, derived from measurements, the mean absolute error was 0.33 eV (29% of the mean size) in rev-vdW-DF2, 0.49 (43%) in r²SCAN+rVV10, 0.33 (29%) in optB88-vdW and 0.29 (25%) in RPBE. In rev-vdW-DF2, all of them were too strong. RPBE's error is mostly that of NH₃ and two alkanes, which it binds too weakly or not at all. In rev-vdW-DF2, 7 differences between them of over 0.2 eV (0.61 on average) were 25% off, and 100% had the right sign. So rev-vdW-DF2 missed our pass mark (0.2 eV and 25%, with differences under 50% off and 85% right in sign). Trends between faces are barely tested. No measured case had a halogen, a precursor or a large ligand, or was on Mo or a compound.", "In all 26 whole reactions that were checked against tabulated enthalpies (of metal halides, carbonyls and RuO₄), all four methods put the way from the gaseous precursor to the film too far uphill, by a mean 1.6 to 1.9 eV a molecule (47% to 57% of the mean size). Their spread doesn't show this error, and how it's shared among the steps is unknown.", "That check is of clean faces. Among spectators only two values were checked, water's binding among O on Ru and CO's barrier to burning among O on Rh (with 0.44 of a layer, against the measured 0.5), and the mean absolute error was 0.18 eV (20% of the mean size) in rev-vdW-DF2, 0.33 (37%) in r²SCAN+rVV10, 0.18 (21%) in optB88-vdW and 0.27 (30%) in RPBE. These are too few for a pass.", "A lower arrangement may exist. A fragment that is no step's reactant has seldom had such a start.", "Of 161 random states and tops on covered faces, a search twice as long from another seed found one lower by over 0.1 eV for 29 (18%), by 1.12 eV at most, and only a higher one for 25. It found one for 1 of the 2 that had none.", "In 14 random cases with no spin in the narrower cells, VASP's r²SCAN+rVV10 gave the saddles' heights over their two ends within 0.008 eV of this program's on average (1.0% of their mean size), and 0.04 eV at worst."], "search": "The learned potential PET-MAD relaxed 56 starts, and then 48 changes to the lowest. The starts brought the free molecule down onto the layer or into a hole in it, or took its poses from the clean face, so a lower form may lie behind a barrier. Some were set aside, as a spectator broke up (4 starts); two spectators came within bonding distance (2 starts); it broke up (2 starts). Another learned potential relaxed the lowest again. DFT relaxed 4 of the proposed structures.", "reaction": "Al(C2H5)3(g) → Al(C2H5)3*", "its_energy_eV": {"covered": {"rev-vdW-DF2": -0.55, "r²SCAN+rVV10": -0.56, "optB88-vdW": -0.78, "RPBE": 0.37, "range": "1.15 eV, 204% of their mean size (0.23 eV without RPBE)", "signs": "differ, but only by RPBE's"}, "clean": {"rev-vdW-DF2": -1.2, "r²SCAN+rVV10": -1.37, "optB88-vdW": -1.25, "RPBE": 0.16}}, "rise_from_the_clean_face_eV": {"rev-vdW-DF2": 0.65, "r²SCAN+rVV10": 0.82, "optB88-vdW": 0.47, "RPBE": 0.21, "range": "0.61 eV, 113% of their mean size (0.35 eV without RPBE)", "signs": "agree"}, "in_rev-vdW-DF2": {"bonded": "it lies clear of the slab", "bonded_on_the_clean_face": "Al to 2 Al and 2 Ni; C to 1 Al", "bonds_to_the_slab_Å": "none, and the nearest contact is 4.75 Å", "own_bonds_Å": {"Al1–C2": 1.98, "C2–C5": 1.54, "Al1–C9": 1.98, "C9–C12": 1.54, "Al1–C16": 1.98, "C16–C19": 1.54}, "bader_charge_e": -0.02, "bader_charges_e": {"Al1": 2.21, "C2": -0.66, "C5": 0.04, "C9": -0.67, "C12": 0.04, "C16": -0.67, "C19": 0.04}, "work_function_eV": {"the_layer_alone": 2.76, "with_it": 2.79}, "wavenumbers_cm-1": "36 43 49 56 63 70 85 93 105 110 118 134 183 201 210 257 284 313 465 513 537 603 634 641 884 890 910 927 934 939 983 990 995 1174 1178 1181 1210 1212 1218 1363 1364 1367 1391 1394 1397 1444 1445 1445 1455 1456 1457 2883 2889 2893 2912 2915 2916 2922 2929 2946 2964 2966 2967 2982 2982 2984", "to_the_nearest_spectators_Å": ["H3–H(l) 2.22", "H6–H(l) 2.39", "Al1–H(l) 2.50"], "structure_Å": "Al1 0.00 0.00 6.19; C2 -1.66 -1.07 6.11; H3 -2.53 -0.42 5.89; H4 -1.84 -1.42 7.15; C5 -1.64 -2.28 5.17; H6 -0.78 -2.93 5.36; H7 -1.58 -1.98 4.11; H8 -2.55 -2.91 5.26; C9 1.72 -0.96 6.39; H10 1.59 -1.68 7.23; H11 1.86 -1.61 5.50; C12 2.98 -0.12 6.63; H13 2.90 0.48 7.55; H14 3.89 -0.73 6.71; H15 3.15 0.60 5.81; C16 -0.09 1.98 6.31; H17 0.79 2.42 5.81; H18 0.04 2.24 7.38; C19 -1.38 2.62 5.77; H20 -1.38 3.72 5.87; H21 -1.54 2.39 4.71; H22 -2.27 2.25 6.31; H(l) -3.44 0.22 3.97; H(l) -0.19 -4.50 3.65; H(l) 0.30 -0.05 3.71"}, "notes": ["Some of the clean face's values are from a cell of another width.", "Al(C2H5)3* is bound differently on the clean face (Al to 2 Al and 2 Ni; C to 1 Al), so the two faces' values are of unlike states."], "doubts": ["Some of these results are doubtful; see the notes after them."], "notes_on_the_results": {"doubts": ["On PET-MAD 7 of 56 starts of Al(C2H5)3* broke up, so it may split where it reaches the slab, as most of those starts put it in a ready hole in the layer. Its state is only the lowest that stayed whole."]}, "run_times": ["a search for a fragment's layers with the learned potential PET-MAD (283 atoms): 6,608 s on 16 vCPUs (AMD EPYC).", "anneals by molecular dynamics, and relaxations with a learned potential, and not DFT (188 atoms): 114 s on one shared H100.", "relaxations with a learned potential, and not DFT, 2 runs (188 to 210 atoms): 2 to 4 s each on one shared H100.", "rev-vdW-DF2 relaxation of a slab in our DFT code, 8 runs (188 to 210 atoms): 220 to 787 s each on 16 vCPUs (AMD EPYC, Intel Xeon).", "rev-vdW-DF2 single point on a slab in our DFT code, with a search for lower electronic states, 3 runs (188 atoms): 56 to 491 s each on 16 vCPUs (AMD EPYC).", "a search for a fragment's poses with the learned potential PET-MAD (134 atoms): 1,502 s on 16 vCPUs (AMD EPYC).", "a search for a fragment's poses among spectators with the learned potential PET-MAD (210 atoms): 3,134 s on 16 vCPUs (AMD EPYC).", "r²SCAN+rVV10 single point on a slab in our DFT code, with a search for lower electronic states, 2 runs (188 atoms): 571 to 586 s each on 16 vCPUs (AMD EPYC, Intel Xeon).", "optB88-vdW single point on a slab in our DFT code, with a search for lower electronic states, 2 runs (188 atoms): 96 to 202 s each on 16 vCPUs (AMD EPYC, Intel Xeon).", "RPBE single point on a slab in our DFT code, with a search for lower electronic states, 2 runs (188 atoms): 74 to 220 s each on 16 vCPUs (AMD EPYC, Intel Xeon).", "rev-vdW-DF2 single point on a slab in our DFT code, with a search for lower electronic states, 3 runs (188 to 210 atoms): 356 to 723 s each on 32 vCPUs (AMD EPYC, Intel Xeon).", "rev-vdW-DF2 force constants of an adsorbate by finite differences in our DFT code, 4 runs (210 atoms): 969 to 1,902 s each on 16 vCPUs (AMD EPYC, Intel Xeon).", "r²SCAN+rVV10 single point on a slab in our DFT code, with a search for lower electronic states, 2 runs (210 atoms): 191 to 216 s each on 32 vCPUs (AMD EPYC).", "optB88-vdW single point on a slab in our DFT code, with a search for lower electronic states, 2 runs (210 atoms): 62 to 96 s each on 32 vCPUs (AMD EPYC).", "RPBE single point on a slab in our DFT code, with a search for lower electronic states, 2 runs (210 atoms): 53 to 56 s each on 32 vCPUs (AMD EPYC).", "rev-vdW-DF2 relaxation with a molecule's height held in our DFT code, with the learned potential PET-MAD choosing the steps (210 atoms): 1,141 s on 16 vCPUs (Intel Xeon).", "a run of our DFT code that needed more memory (188 atoms): 411 s on 16 vCPUs (AMD EPYC)."]}